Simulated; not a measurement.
{"formula": "K2Np2S5", "space_group": "Cmce", "property": "magnetic ground state among collinear orders", "method": {"name": "r²SCAN", "program": "dft", "known_error": "On compounds of Ce, Yb and the actinides in our tests, it told rightly whether a magnet has a net moment or is an antiferromagnet in 29 of 41, and gave moments to 30 of 43 that have no magnetic order."}, "notes": ["The moments are spins alone, and a site's is that within a sphere whose radius is about 0.4 of its atom's shortest bond.", "A label such as S1 counts that element's sites, in the structure's order.", "The values with spin–orbit coupling rest on a further run, with no atom moved and the spins started along c. All the others leave it out. A small change in an actinide's spin doesn't show that the coupling matters little.", "The polarisation is averaged over about 0.1 eV.", "A partly filled 5f shell has several states in r²SCAN, and a calculation can end in one that is up to 0.1 eV per atom above the lowest, with another gap and another ranking of the magnetic orders.", "The moments on neptunium are the spins alone, without the orbital moment, which opposes the spin and is usually as large or larger. The real moments on neptunium, and their order, may be quite different, or they may vanish.", "r²SCAN can give a metal moments that are too large, or that the real one lacks, and can choose the wrong order."], "caution": "Some of these results are doubtful; see the notes after them.", "structure": {"cell": {"a": 15.252, "b": 7.669, "c": 7.675}, "sites": [["K", "8d", 0.2058, 0, 0], ["Np", "8f", 0, 0.1619, 0.3383], ["S", "4a", 0, 0, 0], ["S", "16g", 0.1111, 0.1445, 0.6442]], "relaxed_in": "r²SCAN", "starting_structure": "a calculated one from the Open Quantum Materials Database"}, "values": {"magnetic_order": "ferromagnetic", "kind_of_order_is_decided_in_this_method": false, "net_moment_μB_per_formula_unit": 6.0, "magnetisation_T": 0.31, "site_moments_μB": {"Np": 2.97, "S1": -0.1, "S2": -0.09}, "spin_polarisation_at_fermi_level_percent": 100, "whole_band_gap_of_the_insulating_spin_eV": 1.54, "with_spin_orbit": {"sizes_of_spin_moments_μB": {"Np": 2.8}, "net_spin_moment_μB_per_formula_unit": 5.74}, "without_it_on_the_same_k_points": {"sizes_of_spin_moments_μB": {"Np": 2.98}, "net_spin_moment_μB_per_formula_unit": 6.0}, "list_of_orders": [{"order": "spins opposed in none of the Np–Np pairs at 3.51 Å, none at 4.07 Å, none at 5.75 Å and all at 7.75 Å", "energy_meV_per_magnetic_atom": 0.0}, {"order": "parallel spins", "energy_meV_per_magnetic_atom": 0}, {"order": "spins opposed in none of the Np–Np pairs at 3.51 Å, half at 4.07 Å, all at 5.75 Å and half at 7.75 Å", "energy_meV_per_magnetic_atom": 13.0}, {"order": "spins opposed in half of the Np–Np pairs at 3.51 Å, 3/4 at 4.07 Å, half at 5.75 Å and 1/4 at 7.75 Å", "energy_meV_per_magnetic_atom": 25}]}, "ground_state": {"method": "r²SCAN", "program": "dft", "energy_above_hull_meV_per_atom": 62}, "notes_on_the_results": {"notes": ["By their coarse meshes of k-points, the list's energies can be several meV off.", "The magnetic order is undecided, since the lowest states are too close to rank with confidence. One of them has opposed spins and no net moment, and the values are for another. The pairs that S bridges at over 140° are Np–S–Np at 5.75 Å (180°).", "This is the lowest state found from 13 collinear starts. The list's distances and energies, per Np, are from rougher runs with fewer k-points, on the structure relaxed from parallel spins. With the full k-points, and relaxed only where that promised a gain, the best other state lies within 0.1 meV per Np of it. The list leaves out further states, from +26 up.", "It is a half-metal, with its gap in the minority spin. r²SCAN puts the filled 5f levels of neptunium too high and the empty ones too low, which can close a gap, and then makes its magnetic order and spin polarisation unreliable.", "The ground state's bands, in r²SCAN, touch or overlap only slightly, and that functional can close a real gap."]}}